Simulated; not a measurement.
{"subject": "Diffusion of one Sb adatom on Ru(0001)", "series": ["Adatoms on Ru(0001), in which the adatom changes", "Sb adatoms on metals' close-packed faces, in which the substrate's metal changes"], "substrate": "The cell has Ru₆₄ and one adatom, in 10.79 × 10.79 Å at 60°, and is 21.9 Å high. It was cut from the hcp crystal (a = 2.697 Å in r²SCAN+rVV10, and r²SCAN+rVV10's c/a of 1.577), with close-packed rows along x, and its lowest 32 atoms are held. The clean slab was relaxed in each semilocal method, also from one random shake, which found nothing lower by over 0.02 eV. No other reconstruction was tried, whatever the real face does.", "method": {"r²SCAN+rVV10": "Plane-wave PAW in the DFT code, with a cutoff of 450 eV (the middle of a smooth one), 3 × 3 k-points centred on Γ, Gaussian smearing of 0.15 eV extrapolated to zero, and a dipole correction. Sites and saddles were run without spin, unless a test of each found a lower magnetic state. Each site and saddle is converged to 0.03 eV/Å on DFT's own forces, and each saddle's DFT curvature along its path is negative or nearly zero, unless a doubt says otherwise. Forces had an SCF tolerance of 1e-6 eV an atom, which is looser than the default. Each energy had the default, and the program's search for lower electronic states.", "PBEsol": "Converged in the same way at its own lattice constant (-0.2%), with a cutoff of 420 eV. Its points began at r²SCAN+rVV10's, and it had no search of its own for other sites or paths.", "RPBE": "Converged in the same way at its own lattice constant (+1.4%), with a cutoff of 420 eV. Its points began at r²SCAN+rVV10's, and it had no search of its own for other sites or paths.", "search": "The learned potential PET-MAD-S v1.6.0 and then PET-OMat-S v1.0.0, corrected to this case's 11 r²SCAN+rVV10 points, proposed the structures. From 6 unlike places it found 2 sites and traced 2 paths between sites, and 4 exchanges with one surface atom, of which DFT followed the lowest if it came within about 0.6 eV of the hops. Every energy here is DFT's, but which sites a saddle joins, and the stability of each point in other directions, rest on that corrected potential. An exchange that DFT didn't follow can still end far below the adatom's lowest site.", "left_out": "The energies have no zero-point or thermal part, and no spin–orbit coupling. The cell is neutral, and the surface has no defects but those named."}, "known_errors": ["Against 87 measured barriers on flat faces, mostly of metals, r²SCAN+rVV10's median error is 26% (0.08 eV), more often too high than too low, which misses our mark of 20%. Between cases that share an adatom or a substrate and differ by over 0.1 eV, it has the right order in 169 of 186 pairs, with a mean error of 47% of the mean difference. The measurements have errors too, and those of different laboratories sometimes differ severalfold. On the 67 that all three have, the median errors are 25% in r²SCAN+rVV10, 26% in PBEsol and 19% in RPBE.", "Against 26 measured adsorption energies of metal atoms, nearly all on metals, r²SCAN+rVV10's median error is 26% (0.53 eV; always guessing the measured median gives 15%), and it binds too strongly in 21. That misses our mark of 10%.", "A harder search from other starts, begun on another potential, was made for 24 random cases of this sort. It changed none of 31 barriers by over 0.03 eV, and 2 more had a value in only one of the searches. Rearranged structures are only met by chance, and it met one over 0.1 eV below the usual search's lowest in 1 of those cases. In one its lowest site was 1.6 eV (20%) higher.", "In 15 random cases on flat metals, two more layers with a finer k-mesh and more vacuum changed barriers by a mean of 0.01 eV (2% of their mean size) and at most 0.03 eV, and adsorption energies by a mean of 0.04 eV (1% or less of their mean size) and at most 0.14 eV. In 1 case the larger cell gave no barrier. In one more the two cells' lowest sites were unlike structures, 2.8 eV apart.", "In 11 random cases on flat metals, a wider cell changed barriers by a mean of 0.01 eV (3% of their mean size) and at most 0.07 eV, and adsorption energies by a mean of 0.04 eV (1% of their mean size) and at most 0.11 eV. In one more the two cells' lowest sites were unlike structures, 1.1 eV apart."], "meanings": "An adsorption energy is from the clean slab and the free atom, and is negative where the atom binds. A barrier for hopping is the highest saddle on the lowest route that was found from the adatom's lowest site to a copy of it, less that site's energy. A structure counts as rearranged, and not as a site, if an atom of the slab has left its place, or if the adatom lies over 2 Å below where it would touch the slab from above (by covalent radii).", "energies_eV": {"barrier for hopping, in the easiest direction": {"r²SCAN+rVV10": 0.177, "PBEsol": 0.159, "RPBE": 0.147}, "adsorption energy": {"r²SCAN+rVV10": -4.711, "PBEsol": -4.911, "RPBE": -3.932}}, "agreement_between_methods": ["The barrier for hopping spans 0.030 eV among these 3 methods, or 19% of their mean size.", "The adsorption energy spans 0.979 eV among these 3 methods, or 22% of their mean size.", "They agree on the sign of each energy that more than one of them gives."], "rates_per_second": {"about": "At 25, 100, 250 and 400 °C, for crossing one copy of that saddle from the site that its barrier counts from, by transition-state theory with no tunnelling or recrossing. Every method takes r²SCAN+rVV10's prefactors, which treat the adatom alone, on a held slab, as a quantum harmonic oscillator. The prefactors haven't been checked against measurements, and an error of 0.1 eV in a barrier changes a rate 49-fold at 25 °C and 5.6-fold at 400 °C.", "hopping, in the easiest direction": {"prefactor": "1.8e12, 1.8e12, 1.8e12, 1.8e12 (from vibrations of 2.4, 2.4 and 5.1 THz at the site, and 2.9 and 5.3 THz across the saddle)", "note": "The barrier is under 3 kT from 400 °C in PBEsol and RPBE. The motion is then no longer by separate hops, and the rate is only a scale.", "r²SCAN+rVV10": "1.9e9, 7.5e9, 3.6e10, 8.7e10", "PBEsol": "3.8e9, 1.3e10, 5.4e10, 1.2e11", "RPBE": "6.0e9, 1.9e10, 7.1e10, 1.5e11", "fastest_over_slowest": "3.2, 2.5, 1.9, 1.7"}}, "routes_in_r²SCAN+rVV10": {"barrier for hopping, in the easiest direction": "Routes of this height span the whole plane. On the corrected potential one of them has 2 moves, of 1.6 and 1.6 Å, and advances by (-1.4, -2.3) Å."}, "sites_and_saddles_in_r²SCAN+rVV10": {"lowest site": {"place": "an hcp hollow (above an atom of the second layer)", "nearest_neighbours_A": "3 Ru at 2.63", "height_over_the_clean_slab's_outermost_atom_A": 2.08, "most_displaced_atom_of_the_slab": "Ru, by 0.10 Å", "adatom's_Bader_charge_e": 0.18, "adatom's_Hirshfeld_moment_muB": 0.0, "change_in_the_work_function_eV": -0.11, "atoms_around_the_adatom_A": "Sb 0.00 0.00 0.00; Ru 1.43 -0.83 -2.05; Ru -1.43 -0.83 -2.05; Ru 0.00 1.65 -2.05; Ru 0.00 -3.13 -2.08; Ru -2.71 1.56 -2.08; Ru 2.71 1.56 -2.08; Ru 0.00 0.00 -4.14"}, "saddle of the hop": {"energy_over_the_lowest_site_eV": 0.177, "place": "a bridge", "nearest_neighbours_A": "2 Ru at 2.57, 1 Ru at 3.09", "height_over_the_clean_slab's_outermost_atom_A": 2.15, "most_displaced_atom_of_the_slab": "Ru, by 0.07 Å", "adatom's_Bader_charge_e": 0.17, "adatom's_Hirshfeld_moment_muB": 0.0, "change_in_the_work_function_eV": -0.12, "adatom's_rough_share_of_the_motion_along_the_path": 0.97, "atoms_around_the_adatom_A": "Sb 0.00 0.00 0.00; Ru 1.42 0.03 -2.15; Ru -1.42 0.03 -2.15; Ru 0.00 -2.25 -2.11; Ru 0.00 2.39 -2.11; Ru 2.71 -2.29 -2.15; Ru -2.71 -2.29 -2.15"}, "other site 1": {"energy_over_the_lowest_site_eV": 0.061, "place": "an fcc hollow (above no atom of the second layer)", "nearest_neighbours_A": "3 Ru at 2.65", "height_over_the_clean_slab's_outermost_atom_A": 2.16, "most_displaced_atom_of_the_slab": "Ru, by 0.03 Å", "adatom's_Bader_charge_e": 0.19, "adatom's_Hirshfeld_moment_muB": 0.0, "change_in_the_work_function_eV": -0.09, "atoms_around_the_adatom_A": "Sb 0.00 0.00 0.00; Ru 1.36 0.78 -2.13; Ru -1.36 0.78 -2.13; Ru 0.00 -1.57 -2.13; Ru 0.00 3.13 -2.15; Ru 2.71 -1.56 -2.15; Ru -2.71 -1.56 -2.15"}}, "clean_surface": {"work_function_eV": {"r²SCAN+rVV10": 5.15, "PBEsol": 5.18, "RPBE": 4.85}, "top_layer's_d_band_centre_from_the_Fermi_level_eV": {"r²SCAN+rVV10": {"Ru": -1.57}}}, "free_atom": {"moment_muB": {"r²SCAN+rVV10": 3.0, "PBEsol": 3.0, "RPBE": 3.0}}, "run_times": ["r²SCAN+rVV10 relaxation of a bulk metal in the DFT code (2 atoms): 12 s on 8 vCPUs (AMD EPYC).", "r²SCAN+rVV10 relaxation of a clean slab (64 atoms): 898 s on 16 vCPUs (AMD EPYC).", "search for sites and paths on the learned potential PET-MAD-S v1.6.0 (65 atoms): 219 s on 8 vCPUs (AMD EPYC).", "r²SCAN+rVV10 single points that steer the search in the DFT code (65 atoms): 162 s on 16 vCPUs (Intel Xeon).", "search for sites and paths on the learned potential PET-OMat-S v1.0.0, corrected to the DFT points so far, 2 runs (65 atoms): 101 to 156 s each on 8 vCPUs (AMD EPYC).", "r²SCAN+rVV10 points that settle a minimum, and its search for lower states, in the DFT code, 2 runs (65 atoms): 1,847 to 2,393 s each on 16 vCPUs (Intel Xeon, Intel Xeon Platinum 8488C).", "r²SCAN+rVV10 points that settle a saddle, and its search for lower states, in the DFT code (65 atoms): 2,237 s on 16 vCPUs (AMD EPYC).", "r²SCAN+rVV10 single point of a clean slab, with the search for lower states, in the DFT code (64 atoms): 752 s on 16 vCPUs (AMD EPYC).", "r²SCAN+rVV10 states of a free atom in the DFT code (1 atoms): 40 s on 8 vCPUs (AMD EPYC).", "r²SCAN+rVV10 single points for the adatom's vibrations in the DFT code, 2 runs (65 atoms): 219 to 333 s each on 16 vCPUs (Intel Xeon 6975P-C, Intel Xeon Platinum 8488C).", "PBEsol relaxation of a bulk metal in the DFT code (2 atoms): 8 s on 8 vCPUs (AMD EPYC).", "PBEsol relaxation of a clean slab, 2 runs (64 atoms): 13 to 207 s each on 16 vCPUs (AMD EPYC).", "PBEsol single point of a clean slab, with the search for lower states, in the DFT code (64 atoms): 151 s on 16 vCPUs (AMD EPYC).", "PBEsol states of a free atom in the DFT code (1 atoms): 12 s on 8 vCPUs (AMD EPYC).", "PBEsol points that settle a minimum, and its search for lower states, in the DFT code, 2 runs (65 atoms): 226 to 263 s each on 16 vCPUs (AMD EPYC, Intel Xeon).", "PBEsol points that settle a saddle, and its search for lower states, in the DFT code (65 atoms): 270 s on 16 vCPUs (AMD EPYC).", "RPBE relaxation of a bulk metal in the DFT code (2 atoms): 8 s on 8 vCPUs (AMD EPYC).", "RPBE relaxation of a clean slab, 2 runs (64 atoms): 14 to 187 s each on 16 vCPUs (AMD EPYC).", "RPBE single point of a clean slab, with the search for lower states, in the DFT code (64 atoms): 196 s on 16 vCPUs (AMD EPYC).", "RPBE states of a free atom in the DFT code (1 atoms): 14 s on 8 vCPUs (AMD EPYC).", "RPBE points that settle a minimum, and its search for lower states, in the DFT code, 2 runs (65 atoms): 262 to 360 s each on 16 vCPUs (AMD EPYC, Intel Xeon).", "RPBE points that settle a saddle, and its search for lower states, in the DFT code (65 atoms): 484 s on 16 vCPUs (Intel Xeon)."]}